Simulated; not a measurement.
{"fragment": "cyclo[CCH2CHCHCHCHCH2CH]", "formula": "C8H9", "face": "θ-CuAl₂(101)", "about": "Part of a network of reactions for the thermal atomic layer deposition of CuAl2 on itself. The slab was cut from the crystal at rev-vdW-DF2's lattice (a = 6.044, c = 4.870 Å), and is 6.3 Å thick, with its lowest 42% of atoms held and Al and Cu outermost. In rev-vdW-DF2 its surface energy is 20% above that of the lowest face that was tried, (001), at chemical potentials midway between those of the film's equilibria with its two neighbouring solids. In rev-vdW-DF2's tests of this slab with Cl, CO and an adatom, a finer k-mesh than the energies' moved an energy of adsorption by up to 0.03 eV (2.5%), a wider cell (where the site was the same) by 0.01 eV (1.1%), and more held layers by 0.11 eV (10.4%), where the percentages are of those energies' mean size. By rev-vdW-DF2's static energies this ending would take up more Al even at the film's Al-poor limit, so a lone fragment here binds to a face that would probably be partly covered. The film is taken to be this form of the crystal, though it may grow in another, or be amorphous.", "method": "Plane-wave PAW DFT. rev-vdW-DF2 made the structures and vibrations, from starts that learned potentials proposed, and r²SCAN+rVV10, optB88-vdW and RPBE are single points on those structures. optB88-vdW is close kin to rev-vdW-DF2, so their agreement shows little, and RPBE has no dispersion, so it binds large fragments too weakly. A star marks what is adsorbed. Each fragment is alone in its cell on a clean face, where a film that grows is crowded and rough. Energies are electronic, with no zero-point energy unless they say so. The slab is Al48Cu24, with its lowest 30 atoms held, in a cell of 1.41 nm² by 22.5 Å, with a dipole correction. Its k-mesh is 2×2 shifted for structures and 3×3 shifted for energies, which are extrapolated from a Gaussian smearing of 0.2 eV. Each energy had a search for lower electronic states. rev-vdW-DF2's also tested for a magnet, and the other methods have spin only where it found one. Free molecules and solids were relaxed in rev-vdW-DF2 too, in cells and meshes of their own, and each method has one cutoff for them and the slab. Atoms count as bonded within 1.22 times the sum of their covalent radii plus 0.1 Å, and hollows of different stacking aren't told apart. Wavenumbers are with the slab held still, so by the reduced mass the stretch of a bond to one of its atoms is too low, by up to about half where that atom is much the lighter.", "search": "The learned potential PET-MAD relaxed 112 starts, which were made by docking it at random sites. It then tried 96 changes to the lowest. Another learned potential relaxed 144 more starts. DFT relaxed 5 of the proposed structures.", "known_errors": ["Against 9 binding energies of H, O and small molecules on Ru, Rh and Ir, derived from measurements, the mean absolute error was 0.33 eV (29% of the mean size) in rev-vdW-DF2, 0.49 (43%) in r²SCAN+rVV10, 0.33 (29%) in optB88-vdW and 0.29 (25%) in RPBE. In rev-vdW-DF2, all of them were too strong. RPBE's error is mostly that of NH₃ and two alkanes, which it binds too weakly or not at all. In rev-vdW-DF2, 7 differences between them of over 0.2 eV (0.61 on average) were 25% off, and 100% had the right sign. So rev-vdW-DF2 missed our pass mark (0.2 eV and 25%, with differences under 50% off and 85% right in sign). Trends between faces are barely tested. No measured case had a halogen, a precursor or a large ligand, or was on Mo or a compound.", "A random 75 early fragments were searched again, about three times as hard and from another seed. In rev-vdW-DF2 that found a state over 0.1 eV lower (3% of a mean formation energy) in 6 of them, by at most 0.8 eV. The larger ones among them had had about 50 to 65 starts on PET-MAD, where later ones have 112."], "first_starts_that_became_something_else_on_PET-MAD": {"[CH]1[CH][CH2][CH][C]2[CH2][CH]2[CH]1*": 7, "[CH]1[CH][CH2][C]2[CH][CH2][CH]2[CH]1*": 4, "[CH]1[CH][CH]2[CH][CH2][CH][C]2[CH2]1*": 2, "[CH]1[CH][CH]2[CH][CH2][C]2[CH][CH2]1*": 1}, "formation_energy_eV": {"reaction": "8 CH4(g) → cyclo[CCH2CHCHCHCHCH2CH]* + 11.5 H2(g)", "rev-vdW-DF2": 8.57, "r²SCAN+rVV10": 9.61, "optB88-vdW": 8.5, "RPBE": 11.09, "range": "2.59 eV, 27% of their mean size (1.11 eV without RPBE)", "signs": "agree"}, "in_rev-vdW-DF2": {"bonded": "C to 1 Al and 1 Cu; C to 1 Cu; C to 1 Al (×2)", "bonds_to_the_slab_Å": {"C1–Al(s)": [2.04], "C1–Cu(s)": [2.11], "C2–Cu(s)": [2.27], "C7–Al(s)": [2.1], "C13–Al(s)": [2.07]}, "own_bonds_Å": {"C1–C2": 1.38, "C2–C4": 1.5, "C4–C7": 1.54, "C7–C9": 1.48, "C9–C11": 1.38, "C11–C13": 1.48, "C1–C15": 1.52, "C13–C15": 1.53}, "bader_charge_e": -2.04, "bader_charges_e": {"C1": -0.7, "C2": -0.14, "C4": 0.04, "C7": -0.52, "C9": -0.16, "C11": -0.14, "C13": -0.52, "C15": 0.04}, "work_function_eV": {"clean": 4.6, "with_it": 4.14}, "d_band_centre_of_the_bonded_atoms_when_clean_eV": -3.3, "largest_move_of_a_slab_atom_Å": 0.84, "poses_and_their_eV_above_it_on_the_structures_mesh": [["C to 1 Al and 1 Cu; C to 1 Cu; C to 1 Al (×2)", 0.0], ["C to 1 Al and 1 Cu; C to 1 Cu; C to 1 Al (×2)", 0.1], ["C to 1 Al and 1 Cu; C to 1 Cu; C to 1 Al (×2)", 0.17], ["C to 1 Al and 1 Cu; C to 1 Cu; C to 1 Al (×2)", 0.3]], "structure_Å": "C1 0.00 0.00 1.18; C2 -0.81 1.10 1.40; H3 -1.76 1.17 0.85; C4 -0.62 2.17 2.44; H5 -1.60 2.59 2.70; H6 -0.18 1.75 3.37; C7 0.28 3.31 1.94; H8 0.10 4.22 2.54; C9 1.74 3.07 1.93; H10 2.31 4.01 2.00; C11 2.57 1.96 1.93; H12 3.63 2.25 2.00; C13 2.45 0.49 1.83; H14 3.30 0.04 2.38; C15 1.15 -0.27 2.14; H16 0.82 -0.05 3.17; H17 1.39 -1.35 2.11; Al(s) -0.51 -1.24 -0.36; Cu(s) 0.44 1.22 -0.49; Al(s) -0.44 3.91 0.06; Al(s) 2.80 0.08 -0.16"}, "notes_on_the_results": {"doubts": ["It moves an atom of the slab by 0.84 Å, so it doesn't simply lie on the face as that was cut."]}, "run_times": ["a search for a fragment's poses with the learned potential PET-MAD (89 atoms): 577 s on 16 vCPUs (AMD EPYC).", "relaxations with a learned potential, and not DFT (89 atoms): 17 s on one shared H100.", "rev-vdW-DF2 relaxation of a slab, 6 runs (72 to 89 atoms): 53 to 389 s each on 16 vCPUs (AMD EPYC, Intel Xeon).", "rev-vdW-DF2 single point on a slab, with a search for lower electronic states, 3 runs (72 to 89 atoms): 18 to 276 s each on 16 vCPUs (AMD EPYC, Intel Xeon).", "r²SCAN+rVV10 single point on a slab, with a search for lower electronic states, 2 runs (72 to 89 atoms): 152 to 277 s each on 16 vCPUs (Intel Xeon).", "optB88-vdW single point on a slab, with a search for lower electronic states, 2 runs (72 to 89 atoms): 28 to 86 s each on 16 vCPUs (AMD EPYC, Intel Xeon).", "RPBE single point on a slab, with a search for lower electronic states, 2 runs (72 to 89 atoms): 21 to 43 s each on 16 vCPUs (AMD EPYC).", "rev-vdW-DF2 force constants of an adsorbate by finite differences in the DFT code, 3 runs (89 atoms): 505 to 1,173 s each on 16 vCPUs (Intel Xeon)."]}